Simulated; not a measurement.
{"formula": "Cu2CdSiSe3S", "space_group": "Cm", "property": "band gap", "method": {"name": "HSE06, without phonons or spin–orbit coupling, but for the values that name the coupling", "program": "dft", "known_error": "In our tests on 80 compounds of Cu or Ag, HSE06 missed the measured gap by 0.35 eV on average, and was usually too narrow."}, "values": {"band_gap_eV": 1.68, "gap_type": "direct", "valence_top_at": "Γ", "conduction_bottom_at": "Γ", "least_direct_gap_eV": 1.68, "band_gap_with_spin_orbit_eV": 1.65}, "structure": {"cell": {"a": 7.997, "b": 8.022, "c": 6.658, "beta": 126.3}, "sites": [["Cu", "4b", 0, 0.2357, 0], ["Cd", "2a", 0.4883, 0, 0.4791], ["Si", "2a", 0.9994, 0, 0.4805], ["Se", "2a", 0.6422, 0, 0.2172], ["Se", "4b", 0.1273, 0.2235, 0.7484], ["S", "2a", 0.0897, 0, 0.2321]], "relaxed_in": "r²SCAN", "starting_structure": "a calculated one from the Open Quantum Materials Database"}, "ground_state": {"method": "r²SCAN", "program": "dft", "energy_above_hull_meV_per_atom": 7, "band_gap_eV": 0.92, "magnetic_order": "none"}, "notes_on_the_results": {"notes": ["The gap with spin–orbit coupling is HSE06's, less the 0.03 eV that the coupling takes from the gap in r²SCAN on this structure."]}, "run_times": {"this_property": ["HSE06 single point with band energies (8 atoms, 100 k-points, bands at 2 k-points): 89 s on 16 vCPUs (Intel Xeon).", "r²SCAN+SOC single point with band energies (8 atoms, 100 k-points, with a search for the band edges): 3.5 min on 16 vCPUs (AMD EPYC).", "Together these used 80 vCPU-minutes.", "Of these, the runs added for a study of the band edges with spin–orbit coupling used 56 vCPU-minutes."]}}